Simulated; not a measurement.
{"formula": "LiLu(CN2)2", "space_group": "Pbcn", "property": "spin–orbit splittings at the band edges", "method": {"name": "r²SCAN with spin–orbit coupling", "program": "our DFT code", "known_error": "In our tests on 11 semiconductors with no atom heavier than tellurium, r²SCAN's split-off energies were typically 5% under the measured ones (in Carrier and Wei, arXiv:cond-mat/0403409), while its gaps are usually too narrow, and its spin splittings have had only one test against measurement (Sakano et al., arXiv:1205.3005)."}, "notes": ["The bands, and so the gap, were made self-consistent with spin–orbit coupling, with no atom moved.", "The crystal has an inversion, which with time reversal keeps every level twofold, so no band's spins are split.", "Coordinates of k are in the reciprocal axes of the conventional cell.", "The remaining notes are on the crystal's structure and ground state.", "The gap in r²SCAN is typically 20 to 30% too narrow, by our tests."], "values": {"r²SCAN_gap_without_the_coupling_eV": 4.01, "r²SCAN_gap_with_the_coupling_eV": 3.99, "valence_top_at": "Γ", "conduction_bottom_at": "near k = (0, 0, 0.42)", "valence_spin_splitting_meV": 0, "valence_spin_splitting_coefficient_α_eV_Å": 0, "conduction_spin_splitting_meV": 0, "conduction_spin_splitting_coefficient_α_eV_Å": 0}, "structure": {"cell": {"a": 9.75, "b": 6.888, "c": 5.961}, "sites": [["Li", "4c", 0, 0.1054, 0.25], ["Lu", "4c", 0, 0.6368, 0.25], ["C", "8d", 0.2481, 0.1146, 0.5809], ["N", "8d", 0.1239, 0.1228, 0.5893], ["N", "8d", 0.1255, 0.3947, 0.0721]], "relaxed_in": "r²SCAN", "starting_structure": "a guess, made by putting other elements into another crystal's structure, and relaxing or resizing it with learned potentials"}, "ground_state": {"method": "r²SCAN", "program": "our DFT code", "energy_above_hull_meV_per_atom": 0, "magnetic_order": "none"}, "notes_on_the_results": {"notes": ["Without the coupling, neither edge is a threefold level that lies clear of the other bands, so no split-off energy is given.", "The remaining notes are on the crystal's structure and ground state.", "An estimate puts this formula's other structure higher. It rests on a stored DFT result in VASP's r²SCAN, shifted by a fit to the scale of our DFT code's r²SCAN. Only the shift depends on a structure that a learned potential relaxed."]}, "run_times": {"this_property": ["Our DFT code, r²SCAN+SOC single point with band energies (32 atoms, 24 k-points, with a search for the band edges over many further k-points): 35 s on 16 vCPUs (Intel Xeon)."]}}